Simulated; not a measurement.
{"formula": "SrTeF6", "space_group": "C2/m", "property": "relaxed structure and formation energy", "method": {"name": "r²SCAN", "program": "our DFT code", "known_error": "On oxides and halides in our tests, it missed measured formation enthalpies by 0.07 eV per atom and volumes by 1% on average. Its competing phases and elements may have used any of our builds. Put on one zero, their energies agreed within 0.13 meV per atom in nine of ten, but about one magnetic run in fifty ended in another state."}, "notes": ["A learned potential took the relaxation's first steps, and DFT finished it. No distortion of lower symmetry was looked for, except any that an order of spins or orbitals brings, so the crystal may be unstable against one.", "The values with spin–orbit coupling rest on a further run, with no atom moved. All the others leave it out. In our tests on six compounds, our DFT code and VASP differed by 0.01 eV per atom on average in the coupling's effect on the formation energy.", "The hull is built from a list of measured and predicted phases of these elements, in the same method. Most of those were relaxed by a learned potential and then loosely by DFT, which in a few left the potential's cell as it was.", "A label such as F1 counts that element's sites, in the structure's order.", "The formation energy is relative to fcc Sr (ferromagnetic in r²SCAN, unlike the real metal; the moments lower that metal by about 8 meV per Sr atom), trigonal Te and F₂ molecules.", "Our list of phases has no other structure of this formula, so none was compared.", "The gap of a halide in r²SCAN is typically 25 to 35% too narrow, by our tests.", "With spin–orbit coupling a gap in r²SCAN is usually too narrow, so it needn't be nearer the real one than the gap without."], "structure": {"cell": {"a": 7.005, "b": 6.619, "c": 5.7, "beta": 108.72}, "sites": [["Sr", "2a", 0, 0, 0], ["Te", "2d", 0, 0.5, 0.5], ["F", "4i", 0.1978, 0, 0.4648], ["F", "8j", 0.0961, 0.298, 0.7971]], "relaxed_in": "r²SCAN", "before_relaxation": {"source": "a calculated one from the Alexandria database", "space_group": "C2/m", "cell": {"a": 7.599, "b": 6.73, "c": 5.683, "beta": 110.27}, "sites": [["Sr", "2a", 0, 0, 0], ["Te", "2d", 0, 0.5, 0.5], ["F", "4i", 0.2162, 0, 0.4558], ["F", "8j", 0.0836, 0.2924, 0.7938]]}}, "values": {"formation_energy_eV_per_atom": -2.871, "energy_above_hull_meV_per_atom": 137, "cohesive_energy_eV_per_atom": 4.04, "band_gap_eV": 4.01, "gap_is_direct": false, "least_direct_gap_eV": 4.11, "density_g_per_cm3": 4.37, "volume_Å3_per_atom": 15.64, "magnetic_order": "none", "formation_energy_with_spin_orbit_eV_per_atom": -2.861, "band_gap_with_spin_orbit_eV": 3.8, "least_direct_gap_with_spin_orbit_eV": 3.88, "dimensions_of_bonding": 3, "is_polar": false, "nearest_neighbours_Å": {"Te–F": 2.06, "Sr–F": 2.49}, "neighbours": {"Sr": "10 F (4 at 2.49, 2 at 2.57 and 4 at 3.00 Å)", "Te": "6 F (2 at 2.06 and 4 at 2.09 Å) [TeF₆ octahedron, angles 79 to 101°]", "F1": "1 Te at 2.06 Å and 1 Sr at 2.57 Å", "F2": "1 Te at 2.09 Å and 2 Sr at 2.49 and 3.00 Å"}, "lowest_mixture_of_other_formulas": [{"formula": "SrTe2F10", "space_group": "C2/c", "share_of_atoms": 0.812, "formation_energy_eV_per_atom": -2.724, "structure_is_by_analogy": true}, {"formula": "SrF2", "space_group": "Fm-3m", "share_of_atoms": 0.188, "formation_energy_eV_per_atom": -4.24, "structure_is_from": "the Materials Project"}], "energy_above_that_mixture_meV_per_atom": 137}, "notes_on_the_results": {"notes": ["Through its 10 F, Sr shares faces with 2 Te, edges with 4 Sr, and corners with 4 Te. Through its 6 F, Te shares faces with 2 Sr, and corners with 4 Sr.", "No moments survive from a start with parallel spins.", "The band gap is indirect, from a point near k = (0.49, 0, 0.3) to the zone-boundary point k = (0, 0, 0.5). The least direct gap lies at a point near k = (0.37, 0, 0.33). Here k is in the reciprocal axes of the conventional cell."]}, "run_times": {"relaxation_and_ground_state": ["The learned potential PET-MAD, first guess at the structure, which DFT may not use (8 atoms): 12 s on 4 vCPUs (AMD EPYC).", "Our DFT code, r²SCAN single point, 3 runs (8 atoms): from 4 s (45 k-points) to 9 s (75 k-points, spin-polarised) on 4 vCPUs (AMD EPYC), summing to 21 s.", "Our DFT code, r²SCAN relaxation (8 atoms, 75 k-points, 7 steps): 10 s on 4 vCPUs (AMD EPYC).", "Our DFT code, r²SCAN single point with band energies, 2 runs (8 atoms, 75 k-points): 7 s (bands at 170 k-points) and 9 s (bands at 42 k-points) on 4 vCPUs (AMD EPYC).", "Our DFT code, r²SCAN+SOC single point with band energies (8 atoms, 45 k-points, bands at 13 k-points): 10 s on 4 vCPUs (AMD EPYC).", "Our DFT code, r²SCAN+SOC single point with band energies (8 atoms, 45 k-points, with a search for the band edges over many further k-points): 10 s on 16 vCPUs (AMD EPYC).", "Together these used 7.3 vCPU-minutes."]}}